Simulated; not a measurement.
{"fragment": "CH2CHC(O)CCHC", "formula": "C6H4O", "face": "Mo(110)", "about": "Part of a network of reactions for the thermal atomic layer deposition of Mo on itself. The slab was cut from the crystal at rev-vdW-DF2's lattice (a = 3.149 Å), and is 6.7 Å thick, with its lowest 50% of atoms held. In rev-vdW-DF2's tests of this slab with Cl, CO and an adatom, a finer k-mesh than the energies' moved an energy of adsorption by up to 0.03 eV (1.5%), a wider cell (where the site was the same) by 0.02 eV (0.8%), and more held layers by 0.02 eV (0.9%), where the percentages are of those energies' mean size. ", "method": "Plane-wave PAW DFT. rev-vdW-DF2 made the structures and vibrations, from starts that learned potentials proposed, and r²SCAN+rVV10, optB88-vdW and RPBE are single points on those structures. optB88-vdW is close kin to rev-vdW-DF2, so their agreement shows little, and RPBE has no dispersion, so it binds large fragments too weakly. A star marks what is adsorbed. Each fragment is alone in its cell on a clean face, where a film that grows is crowded and rough. Energies are electronic, with no zero-point energy unless they say so. The slab is Mo64, with its lowest 32 atoms held, in a cell of 1.12 nm² by 22.5 Å, with a dipole correction. Its k-mesh is 2×2 shifted for structures and 3×3 for energies, which are extrapolated from a Gaussian smearing of 0.2 eV. Each energy had a search for lower electronic states. rev-vdW-DF2's also tested for a magnet, and the other methods have spin only where it found one. Free molecules and solids were relaxed in rev-vdW-DF2 too, in cells and meshes of their own, and each method has one cutoff for them and the slab. Atoms count as bonded within 1.22 times the sum of their covalent radii plus 0.1 Å, and hollows of different stacking aren't told apart. Wavenumbers are with the slab held still, so by the reduced mass the stretch of a bond to one of its atoms is too low, by up to about half where that atom is much the lighter.", "search": "The learned potential PET-MAD relaxed 112 starts, which were made by docking it at random sites. It then tried 96 changes to the lowest. Another learned potential relaxed 144 more starts. DFT relaxed 5 of the proposed structures.", "known_errors": ["Against 9 binding energies of H, O and small molecules on Ru, Rh and Ir, derived from measurements, the mean absolute error was 0.33 eV (29% of the mean size) in rev-vdW-DF2, 0.49 (43%) in r²SCAN+rVV10, 0.33 (29%) in optB88-vdW and 0.29 (25%) in RPBE. In rev-vdW-DF2, all of them were too strong. RPBE's error is mostly that of NH₃ and two alkanes, which it binds too weakly or not at all. In rev-vdW-DF2, 7 differences between them of over 0.2 eV (0.61 on average) were 25% off, and 100% had the right sign. So rev-vdW-DF2 missed our pass mark (0.2 eV and 25%, with differences under 50% off and 85% right in sign). Trends between faces are barely tested. No measured case had a halogen, a precursor or a large ligand, or was on Mo or a compound.", "A random 75 early fragments were searched again, about three times as hard and from another seed. In rev-vdW-DF2 that found a state over 0.1 eV lower (3% of a mean formation energy) in 6 of them, by at most 0.8 eV. The larger ones among them had had about 50 to 65 starts on PET-MAD, where later ones have 112."], "first_starts_that_became_something_else_on_PET-MAD": {"cyclo[C(O)CCHCCH2CH]*": 6, "CH2CHCCCHC* + O*": 3, "CH2CHC(O)C(C)CH*": 3, "CHCH2C(O)CCHC*": 1, "others": 1}, "formation_energy_eV": {"reaction": "6 CH4(g) + H2O(g) → CH2CHC(O)CCHC* + 11 H2(g)", "rev-vdW-DF2": 4.49, "r²SCAN+rVV10": 5.07, "optB88-vdW": 4.6, "RPBE": 7.05, "range": "2.56 eV, 48% of their mean size (0.58 eV without RPBE)", "signs": "agree"}, "in_rev-vdW-DF2": {"bonded": "C to 3 Mo (×3); C to 1 Mo; O to 2 Mo; C to 2 Mo (×2)", "bonds_to_the_slab_Å": {"C1–Mo(s)": [2.01, 2.11, 2.27], "C2–Mo(s)": [2.48, 2.51, 2.69], "C4–Mo(s)": [2.17, 2.26, 2.69], "C5–Mo(s)": [2.27], "O6–Mo(s)": [2.11, 2.26], "C7–Mo(s)": [2.43, 2.55], "C9–Mo(s)": [2.27, 2.59]}, "own_bonds_Å": {"C1–C2": 1.44, "C2–C4": 1.47, "C4–C5": 1.44, "C5–O6": 1.37, "C5–C7": 1.46, "C7–C9": 1.49}, "bader_charge_e": -2.64, "bader_charges_e": {"C1": -0.85, "C2": -0.16, "C4": -0.5, "C5": 0.41, "O6": -1.1, "C7": -0.21, "C9": -0.37}, "work_function_eV": {"clean": 4.84, "with_it": 4.51}, "d_band_centre_of_the_bonded_atoms_when_clean_eV": -0.21, "largest_move_of_a_slab_atom_Å": 0.18, "wavenumbers_cm-1": "157 177 219 265 299 312 367 394 430 433 489 506 522 552 591 640 754 777 820 941 1006 1037 1075 1137 1201 1233 1248 1341 1353 2772 2935 2996 3050", "poses_and_their_eV_above_it_on_the_structures_mesh": [["C to 3 Mo (×3); C to 1 Mo; O to 2 Mo; C to 2 Mo (×2)", 0.0], ["C to 4 Mo; C to 2 Mo (×2); C to 3 Mo (×2); O to 1 Mo; C to 1 Mo; H to 1 Mo", 0.04], ["C to 3 Mo (×2); C to 1 Mo (×3); C to 2 Mo; O to 1 Mo", 0.05], ["C to 3 Mo (×2); C to 1 Mo (×2); C to 2 Mo (×2); O to 2 Mo", 0.34]], "structure_Å": "C1 0.00 0.00 1.34; C2 1.10 -0.69 1.97; H3 1.62 -0.29 2.85; C4 1.11 -2.13 1.69; C5 2.28 -2.92 1.95; O6 2.16 -4.27 1.73; C7 3.60 -2.31 2.14; H8 3.59 -1.40 2.75; C9 4.91 -3.01 2.07; H10 4.85 -4.12 2.24; H11 5.65 -2.59 2.76; Mo(s) -0.41 -1.81 0.05; Mo(s) -1.35 0.84 0.11; Mo(s) 1.44 0.82 0.03; Mo(s) 2.48 -1.63 0.09; Mo(s) 0.54 -4.28 0.16; Mo(s) 3.27 -4.47 -0.05; Mo(s) 5.10 -1.82 0.14; Mo(s) 5.97 -4.32 0.10"}, "run_times": ["a search for a fragment's poses with the learned potential PET-MAD (75 atoms): 364 s on 16 vCPUs (AMD EPYC).", "relaxations with a learned potential, and not DFT (75 atoms): 21 s on one shared H100.", "rev-vdW-DF2 relaxation of a slab, 6 runs (64 to 75 atoms): 29 to 94 s each on 16 vCPUs (AMD EPYC).", "rev-vdW-DF2 single point on a slab, with a search for lower electronic states, 4 runs (64 to 75 atoms): 19 to 279 s each on 16 vCPUs (AMD EPYC).", "r²SCAN+rVV10 single point on a slab, with a search for lower electronic states, 2 runs (64 to 75 atoms): 123 to 142 s each on 16 vCPUs (AMD EPYC).", "optB88-vdW single point on a slab, with a search for lower electronic states, 2 runs (64 to 75 atoms): 37 to 46 s each on 16 vCPUs (AMD EPYC).", "RPBE single point on a slab, with a search for lower electronic states, 2 runs (64 to 75 atoms): 32 to 38 s each on 16 vCPUs (AMD EPYC).", "rev-vdW-DF2 force constants of an adsorbate by finite differences in the DFT code, 2 runs (75 atoms): 446 to 513 s each on 16 vCPUs (AMD EPYC)."]}